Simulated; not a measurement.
{"formula": "NaPF6", "space_group": "Fm-3m", "property": "Seebeck coefficient against doping and temperature", "of": {"carriers": "holes"}, "method": {"name": "Boltzmann equation at a constant relaxation time, on r²SCAN's bands with spin–orbit coupling", "program": "The DFT code and BoltzTraP2 26.3.1", "known_error": "In our only tests with gaps over 1 eV in r²SCAN, on three oxides and TiCoSb, whose gaps reach 2.2 eV, it fell short of all 14 measured coefficients, typically by a third."}, "notes": ["BoltzTraP2 interpolated the bands from 32 k-points that symmetry leaves distinct, and misses further points near the edges by about 1 meV.", "Each mass is that of one parabolic band with as many holes and the same conductivity or Seebeck coefficient.", "While one sign of carrier conducts, the coefficient depends on how the relaxation time changes with energy, and not on its length. The second set of values has scattering in proportion to the density of states, which in doped crystals missed measurements by more, nearly always falling short, and sometimes had the wrong sign.", "Doping only moves the Fermi level in the static crystal's bands, which is crude at 10²¹ per cm³. Phonon drag and polarons are left out, and whether the crystal can be so doped or so heated isn't calculated.", "The remaining notes are on the crystal's structure and ground state.", "A real form can lie above another if it is made at high pressure or temperature. DFT can also misrank two forms, as r²SCAN puts rutile above anatase, and hcp Co above bcc.", "The gap of a halide in r²SCAN is typically 25 to 35% too narrow, by our tests."], "caution": "Some of these results are doubtful; see the notes after them.", "structure": {"cell": {"a": 7.759}, "sites": [["Na", "4a", 0, 0, 0], ["P", "4b", 0.5, 0.5, 0.5], ["F", "24e", 0.292, 0, 0]], "relaxed_in": "r²SCAN", "starting_structure": "a measured one from the Crystallography Open Database"}, "values": {"net_doping_per_cm3": [1e+18, 1e+19, 1e+20, 1e+21], "seebeck_coefficient_microvolt_per_K": {"300 K": [860, 662, 463, 264], "600 K": [902, 704, 505, 306], "900 K": [919, 721, 522, 323]}, "seebeck_coefficient_with_scattering_by_density_of_states_microvolt_per_K": {"300 K": [832, 633, 435, 239], "600 K": [888, 690, 491, 292], "900 K": [912, 714, 515, 316]}, "conductivity_over_relaxation_time_1e18_per_ohm_m_s": {"300 K": [0.0029, 0.029, 0.28, 2.8], "600 K": [0.0019, 0.019, 0.19, 1.8], "900 K": [0.0014, 0.014, 0.14, 1.3]}, "fermi_level_below_the_valence_band_top_eV": {"300 K": [-0.2, -0.14, -0.08, -0.02], "600 K": [-0.46, -0.34, -0.22, -0.1], "900 K": [-0.73, -0.55, -0.37, -0.19]}, "conductivity_mass_in_electron_masses": {"300 K": [9.9, 9.9, 9.9, 10], "600 K": [15, 15, 15, 15], "900 K": [21, 21, 21, 21]}, "seebeck_mass_in_electron_masses": {"300 K": [17, 17, 17, 16], "600 K": [12, 12, 12, 12], "900 K": [9.0, 9.0, 9.0, 8.8]}, "highest_power_factor_over_relaxation_time_1e10_W_per_m_K2_s": {"300 K": 19, "600 K": 17, "900 K": 14}, "doping_at_that_power_factor_per_cm3": {"300 K": 1e+21, "600 K": 1e+21, "900 K": 1e+21}, "seebeck_coefficient_at_that_power_factor_microvolt_per_K": {"300 K": 264, "600 K": 306, "900 K": 323}, "gap_of_these_bands_eV": 8.39}, "ground_state": {"method": "r²SCAN", "program": "dft", "energy_above_hull_meV_per_atom": 8, "magnetic_order": "none"}, "notes_on_the_results": {"notes": ["The holes are so heavy that they may hop rather than move in bands, which the calculation assumes.", "The bands have a gap of 8.39 eV, against a gap of 8.40 eV without spin–orbit coupling.", "Within 0.3 eV of their top, the valence bands have maxima at Γ (one valley, shared by 2 bands) and at Γ (one valley, 0.04 eV lower).", "The highest power factor is sought among the dopings of 10¹⁷ to 10²¹ per cm³ that give the coefficient the carriers' own sign, and leave the Fermi level within 0.5 eV of the gap. At 300, 600 and 900 K it is still rising at one of those limits.", "The remaining notes are on the crystal's structure and ground state.", "Its volume ends 6% larger than in the measured structure from which it began, which is beyond the usual error.", "The crystal lies 8 meV per atom above another structure of this formula, one built by analogy with a form of NaAsF₆, in space group R-3."]}, "run_times": {"this_property": ["r²SCAN+SOC single point with band energies, 2 runs (8 atoms, 5×5×5 k-mesh): 6 s (bands at 20 k-points) and 7 s (bands at 2 k-points) on 4 vCPUs (AMD EPYC).", "r²SCAN+SOC single point with band energies (8 atoms, 5×5×5 k-mesh, bands at 38 k-points): 7 s on 16 vCPUs (AMD EPYC).", "BoltzTraP2, band interpolation and Boltzmann transport (8 atoms, 10 bands, 32 irreducible k-points): 6 s on 4 vCPUs (AMD EPYC).", "BoltzTraP2, band interpolation and search for valleys (8 atoms, 10 bands, 32 irreducible k-points): 2 s on 4 vCPUs (AMD EPYC).", "Together these used 3.3 vCPU-minutes."]}}